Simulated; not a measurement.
{"formula": "HfFeSb", "space_group": "F-43m", "property": "plasma frequency and Fermi velocity", "method": {"name": "r²SCAN", "program": "The DFT code and BoltzTraP2 26.3.1", "known_error": "In our tests on 28 metals, its plasma frequencies missed the measured ones by 13% in the median and were mostly too high, most of all in the magnets Fe and FeSn, at 1.7 and 2.6 times the measured."}, "notes": ["BoltzTraP2 interpolated the bands from 120 irreducible k-points. The sums over the Fermi surface are at 300 K, without spin–orbit coupling. The plasma frequency is Drude's, unscreened. All electrons are taken to have one mean free path λ, which isn't calculated. Correlations that make electrons heavier are left out.", "These are the figures of the magnetic order that is given, and can change much with that order.", "The remaining notes are on the crystal's structure and ground state.", "r²SCAN puts the magnetic metals Cr, Fe and Co too low in energy beside many of their compounds, so one that has been made can seem unstable, most of all where that element is among its competing phases.", "r²SCAN can give a metal moments that are too large, or that the real one lacks, and can choose the wrong order."], "caution": "The crystal's structure or ground state is in some doubt; see the notes after the results.", "values": {"plasma_frequency_eV": 3.08, "rms_fermi_velocity_1e5_m_per_s": 4.26, "resistivity_times_mean_free_path_1e-16_ohm_m2": 22.7, "spin_polarisation_of_current_percent": -100}, "structure": {"cell": {"a": 6.123}, "sites": [["Hf", "4a", 0, 0, 0], ["Fe", "4c", 0.25, 0.25, 0.25], ["Sb", "4b", 0.5, 0.5, 0.5]], "relaxed_in": "r²SCAN", "starting_structure": "a calculated one from the Open Quantum Materials Database"}, "ground_state": {"method": "r²SCAN", "program": "dft", "energy_above_hull_meV_per_atom": 82, "magnetic_order": "ferromagnetic"}, "notes_on_the_results": {"notes": ["The mean plasma frequency is 0.00 eV for the majority spin and 3.08 eV for the minority spin, which add in squares. In these sums the two spins have 0.00 and 0.38 states per eV and atom. With one relaxation time, the current's spin polarisation is 100%, in favour of the minority spin.", "The remaining notes are on the crystal's structure and ground state.", "Learned potentials relaxed some other structures of this formula and put them higher, and DFT didn't calculate them, so one may still be lower."]}, "run_times": {"this_property": ["r²SCAN single point with band energies, 3 runs (3 atoms, 16×16×16 k-mesh, spin-polarised): from 26 s (bands at 320 k-points) to 33 s (bands at 120 k-points) on 4 vCPUs, summing to 88 s.", "BoltzTraP2, band interpolation and Boltzmann transport, 2 runs (3 atoms, 6 bands): 5 s (56 irreducible k-points) and 6 s (120 irreducible k-points) on 4 vCPUs (Intel Xeon).", "Together these used 6.6 vCPU-minutes."]}}